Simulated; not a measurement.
{"formula": "RbTlZnBr4", "space_group": "P2_1/m", "property": "band gap", "method": {"name": "HSE06, without phonons or spin–orbit coupling, but for the values that name the coupling", "program": "dft", "known_error": "In our tests on ten halides of Tl or Pb, HSE06 without spin–orbit coupling missed the measured gap by 0.3 eV on average, either way."}, "notes": ["HSE06's band edges were sought on its k-mesh, at points where the ground state's bands lie at or near their edges, and where its own levels pointed to a narrower gap. So a place that symmetry doesn't fix is usually taken from those bands, and is only rough.", "The change that spin–orbit coupling makes to the gap is from HSE06 made self-consistent with it.", "In our tests on five halides of Tl or Pb, HSE06's gap with the coupling was 0.4 to 1.0 eV narrower than the measured one.", "Coordinates of k are in the reciprocal axes of the conventional cell."], "structure": {"cell": {"a": 7.051, "b": 7.323, "c": 9.43, "beta": 109.57}, "sites": [["Rb", "2e", 0.1969, 0.25, 0.0352], ["Tl", "2e", 0.2932, 0.25, 0.5844], ["Zn", "2e", 0.8008, 0.25, 0.2243], ["Br", "2e", 0.575, 0.25, 0.3636], ["Br", "2e", 0.6427, 0.25, 0.9531], ["Br", "4f", -0.0268, 0.0064, 0.7086]], "relaxed_in": "r²SCAN+rVV10", "starting_structure": "a calculated one from the Alexandria database"}, "values": {"band_gap_eV": 4.75, "gap_type": "indirect", "valence_top_at": "near k = (0, 0.37, 0.45)", "conduction_bottom_at": "zone-boundary point k = (0, 0, 0.5)", "least_direct_gap_eV": 4.85, "least_direct_gap_at": "zone-boundary point k = (0, 0, 0.5)", "band_gap_with_spin_orbit_eV": 4.49, "gap_type_with_spin_orbit": "indirect, but nearly direct", "least_direct_gap_with_spin_orbit_eV": 4.52}, "ground_state": {"method": "r²SCAN+rVV10", "program": "dft", "energy_above_hull_meV_per_atom": 7, "band_gap_eV": 4.2, "band_gap_with_spin_orbit_eV": 3.9, "magnetic_order": "none"}, "run_times": {"this_property": ["HSE06 single point with band energies, 2 runs (14 atoms): 23 s (12 k-points, bands at 3 k-points) and 43 s (18 k-points, bands at 10 k-points) on 16 vCPUs (Intel Xeon).", "HSE06+SOC single point with band energies (14 atoms, 12 k-points, bands at 3 k-points): 48 s on 32 vCPUs (AMD EPYC).", "Together these used 43 vCPU-minutes."]}}